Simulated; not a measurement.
{"film": "amorphous In–Ga oxide (In:Ga = 1:1)", "defect": "one H in an oxygen vacancy", "method": "Plane-wave PAW DFT in VASP 6.6.1, with the potentials In_d, Ga_d_GW, Zn, O and H, at 450 eV, in a periodic amorphous cell of about 72 metal atoms, made self-consistent at the one k-point (¼, ¼, ¼). Each run begins with a rough one in PBEsol, which in a charged cell gives a BRMIX warning, as it starts from neutral atoms. Every run is a single point at a structure that r²SCAN relaxed in our DFT code, in a cell that a learned potential had quenched. A defect's structure is a minimum from a search about one site. It needn't be the lowest there, nor its charge the stable one. The cell has one defect for about 100 O, and a uniform background cancels any charge. Its O are matched to the perfect film's by the least movement, which also names any vacant site, and a distance from the defect is from the nearest of that site and its H. r²SCAN and LAK are meta-GGAs, and HSE06 is a screened hybrid. A hyperfine coupling, as ESR or ENDOR sees it, is between the cell's one unpaired electron and a nucleus, with the atoms at rest, scalar relativity and no spin–orbit coupling. It has an isotropic (Fermi contact) part and a dipolar one, and its principal values include both. The core's polarisation is included for O, and left out for the metals. The nuclear g-factors are 5.586 for ¹H, −0.758 for ¹⁷O, 1.231 for ¹¹⁵In, 1.344 for ⁶⁹Ga and 0.350 for ⁶⁷Zn, from PySCF's table. An atom's spin is that within its own sphere, so the atoms' spins add up to less than one, and H's small sphere holds only about 37% of a neutral H atom's. The spread is the share of the atoms over which the spin lies, by the participation ratio of their spins' sizes. The pattern's standard deviation is that in field of all the ESR lines together, resolved splittings included, from the couplings of all the cell's In, Ga and H, taken as those isotopes, over all directions, at a g of 2 and in a much greater field. It isn't one line's width, and where one nucleus gives most of it, ESR may see separate lines. In, Ga and Zn count as bonded to O within 2.65, 2.35 and 2.5 Å, and to H within 2.45, 2.2 and 2.25, and H to O within 1.3.", "film's_making": "The film is modelled by 8 cubic, periodic and stoichiometric cells of 180 atoms, with no surface and no hydrogen of their own. A learned potential cooled each from a melt, at 10 K/ps from 1,900 to 700 K, at no pressure. r²SCAN relaxed the cells to zero pressure, though a cube keeps a shear stress of about 1 GPa, and aged them: it put a vacancy (neutral, and +2) or a proton at each O, or a hydride beside each metal atom, relaxed, undid that and relaxed again, and kept any form that was over 0.04 eV lower with no O–O or metal–metal bond. A wider search can still find lower ones. A sputtered or ALD film isn't made so, and its structure may differ.", "known_errors": "Such a form is almost never the stable one, and many sites have none. Of about 2,100, 99% lay over the mean of the two neighbouring charges in HSE06, and a neutral H atom by 1.7 to 3.2 eV. In eight small radicals in r²SCAN, each element's largest principal values were on average within 3% of those of PySCF with all electrons. In another, whose spin lies in a p orbital of O, r²SCAN's isotropic part there was 50% too large, and HSE06's 4%. At a Zn with spin in its d shell, the core's term that is left out can exceed the isotropic coupling. In six defects' cells in r²SCAN, four k-points moved the largest isotropic coupling by at most 3%, though in three the gap closed, so a larger cell, which wasn't tried, might not hold the electron so. LAK's and HSE06's values are at r²SCAN's structure, and would differ at their own. No second code has repeated a film.", "lab_check": "Against the largest principal values at ten nuclei, of interstitial Zn in ZnSe, H in CaF₂, muonium in MgO and the radicals ZnH, GaO and InO, HSE06's median miss was 5%, with eight within 30%, which passes our bars of 15% and three quarters. r²SCAN's was 5%, and LAK's 6%. But the only Ga and In among them, in GaO and InO, were 46 and 68% too small in HSE06, 30 and 44% in r²SCAN, and 10 and 12% in LAK. We found no measured coupling of a vacancy, or in a film.", "series": "Hyperfine couplings: single H atoms in oxygen vacancies in amorphous In–Ga oxide (In:Ga = 1:1)", "cell": {"name": "cell 1, site 140", "atoms_with_no_defect": "In36 Ga36 O108", "side_Å": 13.14, "film's_density_g/cm³": 6.02}, "charge": "0", "hydrogen_is": "H on metal", "metals_about_the_vacant_site_in_the_perfect_film": "InGa2", "atoms_within_4_Å_of_the_defect_or_described_below,_by_their_numbers_in_this_cell,_xyz_in_Å": "the vacant site: -2.54 -1.67 0.71; H 179: 0.00 0.00 0.00; Ga 47: 1.02 -1.15 -0.22; Ga 54: -2.86 -0.92 -1.03; In 24: 0.10 1.84 -0.62; Ga 44: -0.94 -2.33 2.07; In 26: -3.48 -3.65 0.45; O 111: -2.65 -1.79 3.01; O 113: -1.96 0.84 -0.93; O 125: -0.41 -0.51 2.29; O 86: -1.85 -3.98 1.66; O 158: 2.21 1.16 -0.75; Ga 45: -3.90 -0.48 2.63; O 91: 0.12 -2.65 0.44; O 97: -4.33 -2.43 -1.15; O 119: 1.10 -1.49 -2.09; O 133: -0.37 2.45 1.40; Ga 52: -1.23 1.14 2.39; O 150: 2.61 -1.35 0.60; O 168: -3.05 1.02 2.03; O 151: -5.32 -0.64 1.52; O 176: 0.28 1.43 -2.72; O 123: -1.90 -1.38 -2.56; O 92: -5.30 -3.46 1.31; O 174: -4.24 0.14 -1.77; In 20: 2.15 0.42 -2.82; In 22: -1.52 0.58 -3.27; In 17: -6.24 -1.95 0.09; O 118: -0.92 3.63 -1.03; O 122: 1.18 1.30 3.47; O 90: -3.40 -4.97 -1.17; Ga 71: 0.75 -0.65 3.82; In 4: -1.06 -5.89 1.72; In 29: -4.65 -0.64 -3.62", "about_this_form": ["In r²SCAN this form's highest filled level lies over the conduction edge or within 0.3 eV of it, so in a larger cell the band may take its electrons."], "electrons": "one more than O²⁻, OH⁻, H⁻ and H₂ need", "energy_over_the_mean_of_the_two_neighbouring_charges'_forms_in_HSE06_in_dft,_which_is_positive_if_this_form_is_never_the_stable_one_eV": 1.57, "spin's_spread": {"r²SCAN": 0.038, "LAK": 0.037, "HSE06": 0.033}, "atom_with_the_most_spin_in_its_sphere": {"r²SCAN": "Ga 54", "LAK": "Ga 54", "HSE06": "Ga 54"}, "nuclei,_which_are_any_H_and_the_atoms_with_the_most_spin_or_contact_density": [{"nucleus": "¹H of atom 179", "neighbours_(and_how_many_O_each_metal_has)": "Ga at 1.55 Å (3 O), In at 1.95 Å (6 O); nearest O at 2.33 and 2.38 Å", "spin_in_s,_p_and_d": {"r²SCAN": "0.002 0.000 0.000", "LAK": "0.002 0.000 0.000", "HSE06": "0.002 0.000 0.000"}, "isotropic_coupling_MHz": {"r²SCAN": 8.9, "LAK": 7.4, "HSE06": 6.7}, "principal_values_MHz": {"r²SCAN": [7.1, 7.8, 11.8], "LAK": [5.6, 6.3, 10.4], "HSE06": [4.8, 5.5, 9.9]}}, {"nucleus": "⁶⁹Ga of atom 54", "neighbours": "O at 1.86, 1.90, 1.99 and 2.11 Å; nearest metal Ga at 2.92 Å", "from_the_defect_Å": 1.92, "in_the_perfect_film": "O at 1.80, 1.84, 1.85 and 1.86 Å; nearest metal In at 2.94 Å", "moved_from_there_Å": 0.95, "spin_in_s,_p_and_d": {"r²SCAN": "0.097 0.088 0.004", "LAK": "0.100 0.087 0.003", "HSE06": "0.100 0.088 0.006"}, "isotropic_coupling_MHz": {"r²SCAN": 1880, "LAK": 1961, "HSE06": 1904}, "principal_values_MHz": {"r²SCAN": [1823, 1826, 1990], "LAK": [1899, 1903, 2080], "HSE06": [1846, 1849, 2017]}}, {"nucleus": "¹⁷O of atom 97", "neighbours_(and_how_many_O_each_metal_has)": "Ga at 1.95 Å (5 O), Ga at 2.11 Å (4 O), In at 2.18 Å (4 O), In at 2.32 Å (6 O)", "from_the_defect_Å": 2.69, "in_the_perfect_film": "Ga at 1.92 Å (5 O), In at 2.18 Å (6 O), In at 2.24 Å (6 O)", "moved_from_there_Å": 0.57, "spin_in_s,_p_and_d": {"r²SCAN": "0.013 0.082 0.000", "LAK": "0.013 0.088 0.000", "HSE06": "0.015 0.083 0.000"}, "isotropic_coupling_MHz": {"r²SCAN": -124, "LAK": -126, "HSE06": -129}, "principal_values_MHz": {"r²SCAN": [-107, -108, -157], "LAK": [-110, -110, -158], "HSE06": [-111, -112, -164]}}, {"nucleus": "¹⁷O of atom 113", "neighbours_(and_how_many_O_each_metal_has)": "Ga at 1.96 Å (5 O), Ga at 1.99 Å (4 O), In at 2.31 Å (6 O), In at 2.41 Å (7 O)", "from_the_defect_Å": 2.33, "in_the_perfect_film": "Ga at 1.84 Å (4 O), Ga at 1.86 Å (4 O), In at 2.08 Å (6 O)", "moved_from_there_Å": 1.86, "spin_in_s,_p_and_d": {"r²SCAN": "0.004 0.046 0.000", "LAK": "0.005 0.052 0.000", "HSE06": "0.005 0.046 0.000"}, "isotropic_coupling_MHz": {"r²SCAN": -38.3, "LAK": -41.4, "HSE06": -37.2}, "principal_values_MHz": {"r²SCAN": [-29.0, -29.2, -56.8], "LAK": [-31.7, -31.9, -60.6], "HSE06": [-27.9, -28.1, -55.7]}}, {"nucleus": "¹¹⁵In of atom 26", "neighbours": "O at 2.02, 2.05, 2.09 and 2.18 Å; nearest metal Ga at 3.10 Å", "from_the_defect_Å": 2.2, "in_the_perfect_film": "O at 2.02, 2.06, 2.07 and 2.09 Å; nearest metal Ga at 3.06 Å", "moved_from_there_Å": 0.11, "spin_in_s,_p_and_d": {"r²SCAN": "0.017 0.013 0.007", "LAK": "0.015 0.013 0.007", "HSE06": "0.020 0.015 0.007"}, "isotropic_coupling_MHz": {"r²SCAN": 532, "LAK": 448, "HSE06": 554}, "principal_values_MHz": {"r²SCAN": [511, 513, 572], "LAK": [425, 427, 491], "HSE06": [531, 532, 599]}}, {"nucleus": "¹¹⁵In of atom 4", "neighbours": "O at 2.07, 2.13, 2.21, 2.23, 2.27 and 2.30 Å; nearest metal Ga at 3.02 Å", "from_the_defect_Å": 4.58, "in_the_perfect_film": "O at 2.03, 2.12, 2.22, 2.25, 2.27 and 2.41 Å; nearest metal Ga at 3.00 Å", "moved_from_there_Å": 0.06, "spin_in_s,_p_and_d": {"r²SCAN": "0.004 0.001 0.000", "LAK": "0.004 0.001 0.000", "HSE06": "0.004 0.002 0.000"}, "isotropic_coupling_MHz": {"r²SCAN": 135, "LAK": 106, "HSE06": 119}, "principal_values_MHz": {"r²SCAN": [133, 133, 138], "LAK": [104, 104, 109], "HSE06": [117, 117, 123]}}, {"nucleus": "¹¹⁵In of atom 29", "neighbours": "O at 2.05, 2.05, 2.05 and 2.07 Å; nearest metal Ga at 3.16 Å", "from_the_defect_Å": 4.93, "in_the_perfect_film": "O at 2.13, 2.17, 2.24, 2.24, 2.33 and 2.45 Å; nearest metal Ga at 3.14 Å", "moved_from_there_Å": 0.67, "spin_in_s,_p_and_d": {"r²SCAN": "0.003 0.000 0.000", "LAK": "0.002 0.000 0.000", "HSE06": "0.002 0.000 0.000"}, "isotropic_coupling_MHz": {"r²SCAN": 84.8, "LAK": 66.5, "HSE06": 68.7}, "principal_values_MHz": {"r²SCAN": [84.3, 84.4, 85.6], "LAK": [65.9, 66.1, 67.4], "HSE06": [68.1, 68.2, 69.7]}}], "ESR_pattern's_standard_deviation_mT": {"whole": {"r²SCAN": 95.4, "LAK": 92.5, "HSE06": 96.8}, "without_the_nucleus_that_adds_most": {"r²SCAN": 58.8, "LAK": 49.0, "HSE06": 59.8}}, "run_times": ["r²SCAN single point with spin, and hyperfine couplings, in VASP (180 atoms): 1,882 s on 16 vCPUs (AMD EPYC).", "LAK single point with spin, and hyperfine couplings, in VASP (180 atoms): 2,235 s on 16 vCPUs (AMD EPYC).", "HSE06 single point with spin, and hyperfine couplings, in VASP (180 atoms): 3,636 s on 32 vCPUs (Intel Xeon)."]}